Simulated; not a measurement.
{"formula": "CsBi2", "space_group": "Fd-3m", "property": "sound speeds, the Debye temperature, and rough estimates of the thermal conductivity", "method": {"name": "Christoffel's equation for sound, starting from the crystal as relaxed in PBE", "program": "dft", "run_in": "PBE", "by_quantity": ["Debye temperature, longitudinal speed of sound, transverse speed of sound: PBE, from the elastic constants"], "in_general": "The elastic constants, from strained cells in the ground state's own method, give the speeds and the Debye temperature. Cahill's model gives the conductivity of a glass, and Slack's formula a rough one for the crystal, with no scattering calculated and the anharmonicity guessed from Poisson's ratio. In our test on 51 measured crystals, with r²SCAN's elastic constants, Slack's was typically off by a factor of 2.6, either way. The ground state's own program gives the stresses. Our own scripts fit the elastic constants to them, and apply the published formulas."}, "structure": {"origin_choice": 2, "cell": {"a": 9.854}, "sites": [["Cs", "8a", 0.125, 0.125, 0.125], ["Bi", "16d", 0.5, 0.5, 0.5]], "relaxed_in": "PBE", "starting_structure": "a calculated one from the Materials Project"}, "values": {"longitudinal_sound_speed_of_a_polycrystal_in_km/s": 2.28, "shear_sound_speed_of_a_polycrystal_in_km/s": 1.15, "Debye_mean_of_the_sound_speeds_in_km/s": 1.29, "highest_sound_speed_in_any_direction_in_km/s": 2.34, "lowest_sound_speed_in_any_direction_in_km/s": 1.1, "acoustic_impedance_of_a_polycrystal_in_MRayl": 17.4, "Debye_temperature_from_the_elastic_constants_in_K": 112, "least_lattice_thermal_conductivity_at_300_K_by_Cahill's_model_in_W/(m_K)": 0.22, "lattice_thermal_conductivity_at_300_K_by_Slack's_formula_in_W/(m_K)": null}, "notes_on_the_results": {"notes": ["Sound, from the elastic constants by the DFT code's PBE: in a polycrystal 2.28 km/s lengthwise and 1.15 in shear, from a bulk modulus of 26.3 GPa, a shear modulus of 10.1 GPa and a density of 7.65 g/cm³. Its acoustic impedance is 17.4 MRayl.", "The three waves' speeds in km/s are 2.34, 1.10 and 1.10 along a. Over all directions they range from 1.10 to 2.34.", "Debye temperature: 112 K, from a mean speed of 1.29 km/s, which is over the single crystal's directions and weights the slowest waves most.", "Cahill's model gives 0.22 W/(m K) at 300 K for the conductivity that its lattice would have as a glass, which is roughly the least that it could have.", "In PBE it is a metal, whose electrons carry and scatter heat, so Slack's estimate is left out."]}, "run_times": {"this_calculation": ["PBE relaxation in a fixed cell for the elastic constants, 2 runs (6 atoms, 10×10×10 k-mesh, 3 steps): 16 to 18 s each on 16 vCPUs (AMD EPYC)."]}}